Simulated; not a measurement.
{"formula": "Li2Sr3Zn2P4", "space_group": "P-3m1", "property": "Bader charges", "method": {"name": "r²SCAN, with Bader's analysis of the density", "program": "our DFT code", "known_error": "In our tests on over 100 crystals, our DFT code's and VASP's mean charges of an element differed by 0.01 e in the median, and by about 0.3 e at most, in perchlorates, where our DFT code's match a calculation with all the electrons."}, "notes": ["Sites are numbered by element in the order of the structure's list, and are given only where an element's atoms differ by 0.05 e or more.", "A Bader charge is not an oxidation state: in a salt it's usually smaller, and in an alloy it also counts how the atoms share the space.", "Our own script averages the atoms' charges, and gives any maximum of the density on a bond between two like atoms of a non-metal or metalloid to those atoms."], "values": {"mean_charges_e": {"Li": 0.84, "Sr": 1.41, "Zn": 0.63, "P": -1.8}, "charges_of_unlike_sites_e": {"P1": -1.36, "P2": -2.23}, "mean_basin_volumes_Å3": {"Li": 3.6, "Sr": 19.3, "Zn": 15.3, "P": 34.8}}, "structure": {"cell": {"a": 4.23, "c": 15.178}, "sites": [["Li", "2d", "1/3", "2/3", 0.1354], ["Sr", "1a", 0, 0, 0], ["Sr", "2c", 0, 0, 0.2711], ["Zn", "2d", "1/3", "2/3", 0.5599], ["P", "2d", "1/3", "2/3", 0.3966], ["P", "2d", "1/3", "2/3", 0.8647]], "relaxed_in": "r²SCAN", "starting_structure": "a calculated one, made by putting other elements into a structure from the Materials Project or the Crystallography Open Database and relaxing it with the learned potential PET-OMat"}, "ground_state": {"method": "r²SCAN", "program": "our DFT code", "energy_above_hull_meV_per_atom": 20, "magnetic_order": "none"}, "notes_on_the_results": {"notes": ["The remaining notes are on the crystal's structure and ground state.", "At its size, the gap in r²SCAN is typically 20 to 40% too narrow, by our tests, and can be under half the real one."]}, "run_times": {"this_property": ["Our DFT code, r²SCAN single point with Bader charges (11 atoms, 225 k-points): 19 s on 4 vCPUs (Intel Xeon)."]}}